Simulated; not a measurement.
{"formula": "TlAg2ICl2", "space_group": "P2_1/m", "property": "spin–orbit splittings at the band edges", "method": {"name": "r²SCAN with spin–orbit coupling", "program": "dft", "known_error": "In our tests on 11 semiconductors with no atom heavier than tellurium, r²SCAN's split-off energies were typically 5% under the measured ones (in Carrier and Wei, arXiv:cond-mat/0403409), while its gaps are usually too narrow, and its spin splittings have had only one test against measurement (Sakano et al., arXiv:1205.3005)."}, "notes": ["The bands, and so the gap, were made self-consistent with spin–orbit coupling, with no atom moved.", "The crystal has an inversion, which with time reversal keeps every level twofold, so no band's spins are split.", "Coordinates of k are in the reciprocal axes of the conventional cell.", "The remaining notes are on the crystal's structure and ground state.", "r²SCAN+rVV10 puts Cu's and Ag's filled d levels too high, so such a compound's gap is typically 1 to 2 eV too narrow, and can close.", "With spin–orbit coupling a gap in r²SCAN+rVV10 is usually too narrow, so it needn't be nearer the real one than the gap without."], "values": {"r²SCAN_gap_without_the_coupling_eV": 2.65, "r²SCAN_gap_with_the_coupling_eV": 2.53, "valence_top_at": "zone-boundary point k = (0, 0, 0.5)", "conduction_bottom_at": "zone-boundary point k = (0, 0, 0.5)", "valence_spin_splitting_meV": 0, "valence_spin_splitting_coefficient_α_eV_Å": 0, "conduction_spin_splitting_meV": 0, "conduction_spin_splitting_coefficient_α_eV_Å": 0}, "structure": {"cell": {"a": 7.341, "b": 5.67, "c": 8.43, "beta": 107.63}, "sites": [["Tl", "2e", 0.1686, 0.25, 0.3584], ["Ag", "4f", 0.401, 0.5006, 0.8253], ["I", "2e", 0.7554, 0.25, 0.9379], ["Cl", "2e", 0.093, 0.25, 0.688], ["Cl", "2e", 0.6135, 0.25, 0.4358]], "relaxed_in": "r²SCAN+rVV10", "starting_structure": "a calculated one from the Open Quantum Materials Database"}, "ground_state": {"method": "r²SCAN+rVV10", "program": "dft", "energy_above_hull_meV_per_atom": 26, "magnetic_order": "none"}, "notes_on_the_results": {"notes": ["Without the coupling, the valence edge at the zone-boundary point k = (0, 0, 0.5) has three levels within 445 meV. With it, the second pair of levels there lies 323 meV lower than the first, and the third 543 meV lower. The closest fit to one threefold level has a split-off energy of 259 meV. That doesn't count as a value, since levels so far apart may be unrelated, and fit by chance.", "Without the coupling, the conduction edge isn't a threefold level that lies clear of the other bands, so it gets no split-off energy."]}, "run_times": {"this_property": ["r²SCAN single point, 2 runs (12 atoms): 18 s (36 k-points) and 23 s (120 k-points) on 4 vCPUs (Intel Xeon).", "r²SCAN single point with band energies (12 atoms, 36 k-points, bands at 75 k-points): 14 s on 16 vCPUs (Intel Xeon).", "r²SCAN single point with band energies (12 atoms, 36 k-points, bands at 5 k-points): 10 s on 4 vCPUs (Intel Xeon).", "r²SCAN+SOC single point with band energies (12 atoms, 36 k-points, with a search for the band edges over many further k-points): 21 s on 16 vCPUs (Intel Xeon).", "Together these used 13 vCPU-minutes."]}}